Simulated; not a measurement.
{"formula": "Pd5AlSi", "space_group": "P4/mmm", "property": "orbital make-up of the electronic states", "method": {"name": "r²SCAN, with Löwdin's projections of the states", "program": "our DFT code", "known_error": "In our tests on 61 crystals, our DFT code and VASP agreed within 0.05 eV on a centre and 1 point on a share nine times in ten, but another choice of orbitals often changes a share by 10 to 60% of itself, and typically moves a centre by 0.1 eV, or by 0.3 for an early metal's d and 0.7 for a metal's p."}, "notes": ["Our DFT code projects the states on free atoms' orbitals, made orthogonal by Löwdin's method, and our own script averages over energy, so counts and shares are approximate.", "A shell's centre is the mean energy of the middle 80% of its filled states, over all its element's atoms, and its marks are the means around their 10% and 90% points. Its count includes its share of the bonds, so a formally empty shell has one too.", "Energies are from the Fermi level, and states are counted down to −12 eV, or −17 for Al 3p and Si 3p. A shell may have gaps between its marks, so its centre is a mean and needn't be a level. Weight in a distant band can pull a mark far out, and the centre too.", "Densities of states are of both spins, and are converged to about 5%, except beside narrow peaks and in dips. Those at the Fermi level are averaged over about 0.1 eV, so beside a steep edge they take in its tail.", "The rest of the states lies in shells that aren't named, such as most elements' outer s, or in no orbital, as between the atoms. Most metals' empty p shells aren't projected on, so their neighbours' counts and shares take in part of that weight."], "values": {"filled_shells": {"Pd 4d": {"electrons_per_atom": 9.3, "centre_eV": -2.98, "lower_mark_eV": -5.1, "upper_mark_eV": -1.1}, "Al 3p": {"electrons_per_atom": 1.9, "centre_eV": -3.71, "lower_mark_eV": -5.8, "upper_mark_eV": -0.9}, "Si 3p": {"electrons_per_atom": 2.7, "centre_eV": -4.05, "lower_mark_eV": -6.0, "upper_mark_eV": -0.6}}, "states_at_the_fermi_level_per_eV_per_atom": 0.25, "mean_states_per_eV_per_atom_in_ranges_from_the_fermi_level": {"−1.5 to 0 eV": 0.87, "−0.3 to 0 eV": 0.38, "0 to 0.3 eV": 0.23, "0 to 1.5 eV": 0.21}, "shares_at_the_fermi_level_percent": {"Pd 4d": 42, "Si 3p": 20, "Al 3p": 11, "the rest": 28}, "states_at_the_fermi_level_per_eV_per_atom_of_its_element": {"Pd 4d": 0.15, "Al 3p": 0.19, "Si 3p": 0.35}}, "structure": {"cell": {"a": 3.926, "c": 6.729}, "sites": [["Pd", "1a", 0, 0, 0], ["Pd", "4i", 0, 0.5, 0.2866], ["Al", "1c", 0.5, 0.5, 0], ["Si", "1b", 0, 0, 0.5]], "relaxed_in": "r²SCAN", "starting_structure": "a calculated one from the Alexandria database"}, "ground_state": {"method": "r²SCAN", "program": "our DFT code", "energy_above_hull_meV_per_atom": 22, "magnetic_order": "none"}, "notes_on_the_results": {"notes": ["Within 1.5 eV of the Fermi level the density of states, per eV and atom and averaged over about 0.1 eV, is highest (1.64) at the lower end of that range. Within 1.5 eV of the Fermi level it is lowest (0.12) at +0.80 eV."]}, "run_times": {"this_property": ["Our DFT code, r²SCAN single point with density of states (7 atoms, 486 k-points, 2,890-point k-mesh for the density of states): 33 s on 4 vCPUs (AMD EPYC)."]}}